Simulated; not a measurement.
{"formula": "CoAl2O4", "space_group": "Fd-3m", "property": "orbital make-up of the electronic states", "method": {"name": "r²SCAN+U (U = 2.3 eV on Co), with Löwdin's projections of the states", "program": "our DFT code", "known_error": "In our tests on eleven compounds of Cr to Ni, VASP's U, which acts on other orbitals than our DFT code's, gave the d states 1 to 9 points more of the valence edge, in one made the lowest empty state another band's, and moved the d states' centre up by up to 0.4 eV and the anion's p down by up to 0.6 in the five where those were compared, while another choice of orbitals often changes a share by 10 to 60% of itself."}, "notes": ["Our DFT code projects the states on free atoms' orbitals, made orthogonal by Löwdin's method, and our own script averages over energy, so counts and shares are approximate.", "A shell's centre is the mean energy of the middle 80% of its filled states, over all its element's atoms, and its marks are the means around their 10% and 90% points. Its count includes its share of the bonds, so a formally empty shell has one too.", "What a shell has below the lowest energy that is counted, as in the 2s bands of N, O and F, is left out, so its count can be short.", "Energies are from the valence-band top, and states are counted down to −12 eV. A shell may have gaps between its marks, so its centre is a mean and needn't be a level. Weight in a distant band can pull a mark far out, and the centre too.", "The U lowers the filled states of the shell that it acts on and raises the empty ones, so these figures depend on its size.", "The shares of the highest filled and the lowest empty state are means over any states that are degenerate with them. Those within 0.3 eV can differ, since a flatter band nearby can outweigh that state.", "The rest of the states lies in shells that aren't named, such as most elements' outer s, or in no orbital, as between the atoms. Most metals' empty p shells aren't projected on, so their neighbours' counts and shares take in part of that weight.", "The remaining notes are on the crystal's structure and ground state.", "In our tests on oxides, the gap in r²SCAN with a U missed measured ones by 0.5 eV on average, and was about as often too wide as too narrow.", "r²SCAN+U can choose the wrong magnetic order, or give one to a crystal that really has none."], "caution": "The crystal's structure or ground state is in some doubt; see the notes after the results.", "structure": {"origin_choice": 2, "cell": {"a": 8.107}, "sites": [["Co", "8a", 0.125, 0.125, 0.125], ["Al", "16d", 0.5, 0.5, 0.5], ["O", "32e", 0.2647, 0.2647, 0.2647]], "relaxed_in": "r²SCAN+U (U = 2.3 eV on Co)", "starting_structure": "a calculated one from the Materials Project"}, "values": {"filled_shells": {"Co 3d": {"electrons_per_atom": 7.2, "centre_eV": -2.28, "lower_mark_eV": -5.2, "upper_mark_eV": -0.2}, "Al 3p": {"electrons_per_atom": 0.7, "centre_eV": -4.6, "lower_mark_eV": -6.2, "upper_mark_eV": -2.3}, "O 2p": {"electrons_per_atom": 5.2, "centre_eV": -3.62, "lower_mark_eV": -6.3, "upper_mark_eV": -1.3}}, "shares_within_0.3_eV_of_the_valence_band_top_percent": {"Co 3d": 77, "O 2p": 21, "Al 3p": 1, "the rest": 1}, "shares_within_0.3_eV_of_the_conduction_band_bottom_percent": {"Co 3d": 85, "O 2p": 6, "Al 3p": 2, "the rest": 7}, "shares_of_the_highest_filled_state_percent": {"Co 3d": 72, "O 2p": 27, "Al 3p": 1, "the rest": 1}, "shares_of_the_lowest_empty_state_percent": {"Co 3d": 85, "O 2p": 4, "Al 3p": 3, "the rest": 8}}, "ground_state": {"method": "r²SCAN+U", "program": "our DFT code", "energy_above_hull_meV_per_atom": 0, "magnetic_order": "antiferromagnetic"}, "notes_on_the_results": {"notes": ["The remaining notes are on the crystal's structure and ground state.", "The electrons with a U may settle in several states, and this is the lowest that a search found in this cell."]}, "run_times": {"this_property": ["Our DFT code, r²SCAN+U single point with density of states (14 atoms, 6×6×6 k-mesh, 12×12×12 k-mesh for the density of states, spin-polarised): 30 s on 16 vCPUs (AMD EPYC)."]}}